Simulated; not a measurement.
{"formula": "Ca2GeO4", "space_group": "I4/mmm", "property": "point defect", "of": {"defect": "interstitial Ge"}, "method": {"name": "DD-RSH-CAM supercell at one k-point, with the atoms held where r²SCAN left them after a search in PBEsol, and corrected for its size", "program": "VASP 6.6.1, with our DFT code for the band gap and the permittivities, and pydefect 0.10.1 for the correction"}, "notes": ["Charges from +4 to −2 were calculated, in a supercell of 63 atoms whose images lie 9.8 Å apart. There, at one mean-value k-point, away from Γ, VASP relaxed 26 defect structures with PBEsol, and then, with r²SCAN, the best at each charge that the defect held. A relaxation stops, often at its first step in the second functional, once it is predicted to gain under 4 meV more in the first or 8 meV in the second, and that gain is counted. One that runs out of steps may have up to 50 meV left. The size correction (after Kumagai and Oba) uses a static permittivity of 12 to 25 by axis.", "Each charge's spin was chosen at a k-point that splits degenerate levels, and in PBEsol unless another came close there, so a higher one may be the true one. Only its likeliest places were calculated, so a lower one may have been missed. Only the nearest neighbours are listed, so longer bonds may be left out.", "In our tests on nine oxides of Zn, Cd or main-group metals, DD-RSH-CAM's gap was always wider than the measured one, by 0.7 eV on average. So this gap may be too wide, and levels may lie nearer one edge or both than is given.", "The remaining notes are on the crystal's structure and ground state.", "A real form can lie above another if it is made at high pressure or temperature. DFT can also misrank two forms, as r²SCAN puts rutile above anatase, and hcp Co above bcc.", "The gap in r²SCAN is typically 20 to 30% too narrow, by our tests."], "caution": "Some of these results are doubtful; see the notes after them.", "values": {"host_band_gap_eV": 6.64, "stable_charges": [4, 2, 0, -1, -2], "transition_levels": [{"charges": "+4/+2", "above_valence_band_eV": 3.68, "below_conduction_band_eV": 2.96}, {"charges": "+2/0", "above_valence_band_eV": 4.22, "below_conduction_band_eV": 2.43}, {"charges": "0/-1", "above_valence_band_eV": 4.63, "below_conduction_band_eV": 2.01}, {"charges": "-1/-2", "above_valence_band_eV": 5.1, "below_conduction_band_eV": 1.54}]}, "structure": {"cell": {"a": 3.73, "c": 11.706}, "sites": [["Ca", "4e", 0, 0, 0.3543], ["Ge", "2a", 0, 0, 0], ["O", "4c", 0, 0.5, 0], ["O", "4e", 0, 0, 0.1614]], "relaxed_in": "r²SCAN", "starting_structure": "a calculated one from the Materials Project"}, "ground_state": {"method": "r²SCAN", "program": "our DFT code", "energy_above_hull_meV_per_atom": 99, "magnetic_order": "none"}, "notes_on_the_results": {"notes": ["VASP then ran DD-RSH-CAM on seven of the defect's structures and on the perfect cell, with the atoms held. Those are the states that were stable in r²SCAN or might become so, and the hybrid hasn't tested any other charge. The valence-band top is the perfect cell's highest level, moved by r²SCAN's step from its k-point to the true top, and the gap of 6.6 eV is DD-RSH-CAM's by our DFT code. DD-RSH-CAM's share of exact exchange falls from 100% at short range to 27% at long range, which is the inverse of the crystal's electronic permittivity, and is half way between at 0.3 Å.", "As the Fermi level rises through the gap, the defect's charge goes from +4 to +2, then 0, then −1, then −2. (+4/+2) lies 3.68 eV above the valence-band top and 2.96 eV below the conduction-band bottom. It takes more than one electron at once (negative U), and there the charge +3 lies 0.69 eV higher. (+2/0) lies 4.22 eV above the valence-band top and 2.43 eV below the conduction-band bottom. It takes more than one electron at once (negative U), and there the charge +1 lies 0.93 eV higher. (0/−1) lies 4.63 eV above the valence-band top and 2.01 eV below the conduction-band bottom. (−1/−2) lies 5.10 eV above the valence-band top and 1.54 eV below the conduction-band bottom.", "Counting from the valence-band top, the study from r²SCAN's energies, in HSE06's gap of 5.1 eV, has (+4/+2) at 2.39 eV; (+2/0) at 3.29 eV; (0/−1) at 3.57 eV; (−1/−2) at 4.05 eV. That puts (+4/+2) 2.69 eV, (+2/0) 1.79 eV, (0/−1) 1.51 eV and (−1/−2) 1.03 eV below HSE06's conduction-band bottom.", "At a charge of +2, it has 4 O at 1.95 to 2.26 Å, and one Ca atom has moved 1.9 Å away from it. At a charge of 0, it has 2 O at 1.79 to 2.11 Å, and 2 O atoms have moved 1.1 to 1.4 Å away from it. At a charge of +4, it has 5 O at 1.79 to 1.92 Å. At a charge of −1, with one unpaired electron and 56% of the atoms' spin on one Ge, it has 1 O at 1.83 Å, and one O atom has moved 1.6 Å away from it. At a charge of −2, it has 1 O at 1.89 Å and 1 Ge at 2.25 Å, and one O atom has moved 1.8 Å away from it.", "At a charge of +4, DD-RSH-CAM leaves a force of 1.3 eV/Å, net of any in the perfect cell, on an atom, so that state might gain up to some tenths of an eV by relaxing.", "At a charge of −2 at least one starting structure didn't settle, or rearranged the whole cell, and is left out.", "The remaining notes are on the crystal's structure and ground state.", "The crystal lies 99 meV per atom above another structure of this formula, a measured one (COD 2104154) in space group Pnma."], "on_the_method": {"known_error": "This sort of defect wasn't checked systematically, but donors' levels deeper than 0.1 eV were 0.4 eV from measured ones on average, and anion vacancies' 0.2 eV."}}, "run_times": {"this_property": ["Our DFT code, r²SCAN DFPT permittivity and Born charges with their ground state (7 atoms, 100 k-points, further k-points of its own for the field's response): 10 s on 4 vCPUs (AMD EPYC).", "Our DFT code, RPA@r²SCAN dielectric matrix at one q-point with its ground state (7 atoms, 9 k-points, 731 empty bands, 150 eV screening cutoff): 8 s on 4 vCPUs (AMD EPYC).", "Our DFT code, DD-RSH-CAM single point (7 atoms, 75 k-points): 11 s on 16 vCPUs (AMD EPYC).", "Our DFT code, DD-RSH-CAM's screened stand-in single point with band energies (7 atoms, 75 k-points, bands at 3 k-points): 21 s on 16 vCPUs (AMD EPYC).", "Our DFT code, r²SCAN single point (7 atoms, 100 k-points): 5 s on 4 vCPUs (AMD EPYC).", "Our DFT code, HSE06 single point with band energies (7 atoms, 75 k-points, bands at 3 k-points): 16 s on 16 vCPUs (AMD EPYC).", "Our DFT code, r²SCAN single point with band energies (7 atoms, 243 k-points, bands at 4 k-points): 4 s on 4 vCPUs (AMD EPYC).", "Our DFT code, r²SCAN DFPT Γ-point phonons, permittivity and Born charges with their ground state (7 atoms, 100 k-points, further k-points of its own for the field's response): 20 s on 4 vCPUs (AMD EPYC).", "pydefect, finite-size charge corrections, 34 runs: 2 to 3 s each on 4 vCPUs (AMD EPYC), summing to 86 s.", "Its runs, timed or not, include those on the perfect crystal, and the semilocal search for the defect's structures."]}}